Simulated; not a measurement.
{"formula": "Li8Pb3", "space_group": "R-3m", "property": "vacancy", "of": {"defect": "Pb vacancy", "site": ["Pb", "6c", 0, 0, 0.4528], "charge": 0}, "method": {"name": "r²SCAN supercell, relaxed in a fixed cell", "program": "dft", "known_error": "In 25 pure metals the vacancy's energy was 0.3 eV from the measured one on average and up to 1.1 eV off; no alloy or metallic compound was checked, and of magnetic compounds only two oxides, whose O vacancies were 0.3 and 0.9 eV too high."}, "notes": ["It is in a supercell of 66 atoms that repeats every 9.5 Å.", "Its cell was run without spin, so no moment was looked for.", "In the compound the chemical potential of Pb is at most its element's, and wherever it is lower, the vacancy costs less by as much.", "An element's sites are numbered in the order in which the structure lists them.", "The values leave out spin–orbit coupling."], "structure": {"cell": {"a": 4.742, "c": 32.027}, "sites": [["Li", "6c", 0, 0, 0.0883], ["Li", "6c", 0, 0, 0.1787], ["Li", "6c", 0, 0, 0.273], ["Li", "6c", 0, 0, 0.362], ["Pb", "3a", 0, 0, 0], ["Pb", "6c", 0, 0, 0.4528]], "relaxed_in": "r²SCAN", "starting_structure": "a measured one from the Crystallography Open Database"}, "values": {"formation_energy_with_its_atom_put_in_its_element_eV": 1.42, "the_same_with_no_atom_moved_eV": 1.8, "element_as": "fcc Pb (space group Fm-3m)", "change_of_net_moment_muB": null}, "ground_state": {"method": "r²SCAN", "program": "dft", "energy_above_hull_meV_per_atom": 0, "magnetic_order": "none"}, "notes_on_the_results": {"notes": ["Of the sites that DFT relaxed, the cheapest is Pb2. The energy with no atom moved is rough, since it adds the gain by relaxing as found on the relaxation's coarser k-points.", "Relaxing moves the nearest atoms: 13 Li by between 0.13 Å inwards and 0.28 Å outwards; 1 Pb by 0.52 Å inwards.", "The final run's finer k-points raised the vacancy's energy by 0.13 eV, which is included. A learned potential (PET-OMat) gave DFT its first guesses, and found no other low minimum by pushing the atoms around this vacancy. From the undistorted crystal, DFT reached the same energy. Also relaxed: Pb1, 0.46 eV higher (its largest move is Li's 0.24 Å). That comparison is only on the relaxation's coarser k-points."]}, "run_times": {"this_property": ["The learned potential PET-OMat, relaxations of a supercell with a vacancy (65 atoms, 2 defect positions): 53 s on 16 vCPUs (AMD EPYC).", "r²SCAN relaxation in a fixed cell, 4 runs (18 k-points): from 23 s to 37 s (both of those: 65 atoms, 4 steps) on 16 vCPUs (AMD EPYC), summing to 2.1 min.", "r²SCAN single point, 5 runs: from 10 s (11 atoms, 720 k-points) to 2.5 min (65 atoms, 120 k-points) on 16 vCPUs (AMD EPYC), summing to 5.2 min.", "r²SCAN single point (11 atoms, 108 k-points): 6 s on 4 vCPUs (AMD EPYC).", "Together these used 2.2 vCPU-hours.", "Its runs, timed or not, include those on the perfect crystal, but not any shared ones behind its element's energy."]}}